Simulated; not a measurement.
{"formula": "TlAgRe2O8", "space_group": "C2/m", "property": "refractive index and optical absorption", "method": {"name": "r²SCAN+rVV10 by independent particles, moved to HSE06's gap, without excitons, local fields, phonons or spin–orbit coupling", "program": "dft", "known_error": "In our tests on 54 crystals with direct gaps over 1.2 eV, it missed the refractive index measured below the gap by 3% on average, while Abbe numbers were about a quarter too high, and absorption near the edge was often only half the measured."}, "notes": ["If p, d or f levels of Tl and Re form a band edge, spin–orbit coupling mixes them, which can brighten a weak or forbidden transition, though not one that parity forbids, and can shrink the spread between polarisations.", "The onsets share the error of HSE06's gap. In our tests on 35 oxides of early transition metals to which it gave over 4 eV, HSE06's gap was always wider than the measured one, mostly an edge of absorption, by 1.0 eV on average.", "Coordinates of k are in the reciprocal axes of the conventional cell.", "The remaining notes are on the crystal's structure and ground state.", "r²SCAN+rVV10 puts Cu's and Ag's filled d levels too high, so such a compound's gap is typically 0.8 to 1.5 eV too narrow, and can close."], "caution": "Some of these results are doubtful; see the notes after them.", "values": {"refractive_index_at_long_wavelengths": 2.06, "electronic_permittivity": 4.24, "refractive_index_at_589_nm": 2.12, "refractive_index_at_589_nm_by_polarisation": {"nearly perpendicular to the ab plane": 2.08, "along b": 2.12, "at 9° from a": 2.15}, "birefringence_at_long_wavelengths": 0.063, "birefringence_at_589_nm": 0.078, "abbe_number": 25, "onset_of_direct_absorption_at_1_per_μm_eV": 4.28, "onset_above_band_gap_eV": 0.03, "onset_of_direct_absorption_at_10_per_μm_eV": 4.62, "direct_absorption_at_589_nm_per_μm": 0, "efficiency_of_an_ideal_solar_cell_0.5_μm_thick_by_direct_absorption_percent": 0.0}, "structure": {"cell": {"a": 10.422, "b": 5.68, "c": 6.978, "beta": 112.49}, "sites": [["Tl", "2a", 0, 0, 0], ["Ag", "2d", 0, 0.5, 0.5], ["Re", "4i", 0.2189, 0, 0.6881], ["O", "4i", 0.1593, 0, 0.4198], ["O", "4i", 0.3985, 0, 0.788], ["O", "8j", 0.1546, 0.2464, 0.7685]], "relaxed_in": "r²SCAN+rVV10", "starting_structure": "a calculated one from the Alexandria database"}, "ground_state": {"method": "r²SCAN+rVV10", "program": "dft", "energy_above_hull_meV_per_atom": 44, "magnetic_order": "none"}, "notes_on_the_results": {"notes": ["Every transition is moved up by 1.23 eV, which makes the least direct gap 4.26 eV, as in HSE06. That is also its band gap, to within 0.02 eV.", "The transition across r²SCAN+rVV10's least direct gap, at the zone-boundary point k = (0.5, 0.5, 0), is forbidden or nearly so: its Kane energy 2|p|²/m is under 0.01 eV. The first transition at that point whose mean Kane energy is 1 eV or more lies 1.99 eV higher.", "Some polarisation reaches 1 per μm at 4.26 eV, and at 4.59 eV all of them do, a spread of 0.33 eV. The first polarisation lies at 22° from a and the last nearly perpendicular to the ab plane, 71° apart.", "Up to 11 eV, the mean ε₂, smoothed by 0.1 eV, has peaks of 2.7 at 4.8 eV, 6.4 at 6.6 eV, 5.4 at 8.8 eV and 6.0 at 9.9 eV.", "Spin–orbit coupling, which is left out, narrows the least direct gap by 0.10 eV, and may move the onsets by as much.", "The remaining notes are on the crystal's structure and ground state.", "The crystal's relaxation moved far from the starting structure.", "The crystal's strongest bonds, judged by their lengths, formed layers before its relaxation, and now form a three-dimensional network."]}, "run_times": {"this_property": ["HSE06 single point with band energies (12 atoms, 30 k-points, bands at 7 k-points): 23 s on 16 vCPUs (Intel Xeon).", "r²SCAN+rVV10 single point with independent-particle optics (12 atoms, 100 k-points, 105 bands, k·p interpolation between the k-points): 78 s on 4 vCPUs (Intel Xeon).", "r²SCAN+rVV10 single point with independent-particle optics (12 atoms, 100 k-points, 1 k-point for the optics, 31 empty bands): 39 s on 4 vCPUs (Intel Xeon).", "Together these used 14 vCPU-minutes."]}}